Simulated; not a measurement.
{"formula": "K2ZnZr2F12·6H2O", "space_group": "P2_1/c", "property": "refractive index and optical absorption", "method": {"name": "r²SCAN by independent particles, moved to HSE06's gap, without excitons, local fields, phonons or spin–orbit coupling", "program": "dft", "known_error": "In our tests on 54 crystals with direct gaps over 1.2 eV, it missed the refractive index measured below the gap by 3% on average, while Abbe numbers were about a quarter too high, and absorption near the edge was often only half the measured."}, "notes": ["The onsets share the error of HSE06's gap. In our tests on 19 crystals other than halides to which it gave over 6 eV, HSE06 missed the measured gap, mostly an edge of absorption, by 0.65 eV on average, and was usually too narrow.", "The remaining notes are on the crystal's structure and ground state.", "The gap in r²SCAN is typically 20 to 30% too narrow, by our tests."], "structure": {"cell": {"a": 6.57, "b": 9.984, "c": 12.905, "beta": 113.98}, "sites": [["K", "4e", 0.384, 0.2196, 0.416], ["Zn", "2a", 0, 0, 0], ["Zr", "4e", 0.1879, 0.0149, 0.648], ["O", "4e", 0.0888, 0.6178, 0.6471], ["O", "4e", 0.1847, 0.6282, 0.4389], ["O", "4e", 0.2853, 0.1172, 0.0715], ["H", "4e", 0.0823, 0.6949, 0.3893], ["H", "4e", 0.1179, 0.5706, 0.7178], ["H", "4e", 0.1943, 0.6921, 0.6637], ["H", "4e", 0.2383, 0.5751, 0.3914], ["H", "4e", 0.269, 0.1832, 0.1236], ["H", "4e", 0.4163, 0.0634, 0.1169], ["F", "4e", 0.0349, 0.6161, 0.005], ["F", "4e", 0.0784, 0.033, 0.319], ["F", "4e", 0.1588, 0.2124, 0.6902], ["F", "4e", 0.3496, 0.6641, 0.1943], ["F", "4e", 0.3585, 0.0275, 0.824], ["F", "4e", 0.4266, 0.0698, 0.6002]], "relaxed_in": "r²SCAN", "starting_structure": "a measured one from the Crystallography Open Database"}, "values": {"refractive_index_at_long_wavelengths": 1.45, "electronic_permittivity": 2.11, "refractive_index_at_589_nm": 1.46, "refractive_index_at_589_nm_by_polarisation": {"at 47° from c": 1.45, "along b": 1.47, "at 23° from a": 1.47}, "birefringence_at_long_wavelengths": 0.019, "birefringence_at_589_nm": 0.02, "abbe_number": 88, "onset_of_direct_absorption_at_1_per_μm_eV": 8.69, "onset_above_band_gap_eV": 1.11, "onset_of_direct_absorption_at_10_per_μm_eV": 9.3, "direct_absorption_at_589_nm_per_μm": 0, "efficiency_of_an_ideal_solar_cell_0.5_μm_thick_by_direct_absorption_percent": 0.0}, "ground_state": {"method": "r²SCAN", "program": "dft", "energy_above_hull_meV_per_atom": 0, "magnetic_order": "none"}, "notes_on_the_results": {"notes": ["Every transition is moved up by 1.58 eV, which makes the least direct gap 7.58 eV, as in HSE06. That is also its band gap.", "The transition across r²SCAN's least direct gap, at Γ, is forbidden or nearly so: its Kane energy 2|p|²/m is under 0.01 eV. The first transition at that point whose mean Kane energy is 1 eV or more lies 1.76 eV higher.", "Direct absorption that is under 1 per μm, but can still matter in a thick piece, begins at the least direct gap of 7.58 eV.", "Some polarisation reaches 1 per μm at 8.12 eV, and each has done so by 8.61 eV. But they don't all reach it at once until 8.78 eV.", "Up to 15 eV, the mean ε₂, smoothed by 0.1 eV, has peaks of 2.1 at 10.0 eV, 1.6 at 11.5 eV, 2.7 at 12.4 eV and 2.0 at 13.0 eV."]}, "run_times": {"this_property": ["HSE06 single point with band energies (70 atoms, 12 k-points, bands at 6 k-points): 38 s on 32 vCPUs (AMD EPYC).", "r²SCAN single point with independent-particle optics (70 atoms, 24 k-points, 12-point k-mesh for the optics, 397 bands, k·p interpolation between the k-points): 72 s on 16 vCPUs (AMD EPYC).", "r²SCAN single point with independent-particle optics (70 atoms, 24 k-points, 1 k-point for the optics, 148 empty bands): 38 s on 16 vCPUs (AMD EPYC).", "Together these used 50 vCPU-minutes."]}}